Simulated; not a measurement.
{"material": "amorphous P₂Zr₂O₉ on 4H-SiC", "family": "amorphous insulators on GaN and silicon carbide", "design": {"channel": "4H-SiC", "host": "P", "guest": "Zr", "share": 0.5, "nitrogen": 0}, "what": "one cell of amorphous P₂Zr₂O₉", "formula": "Zr16O72P16", "method": "Quenched from the melt with the learned potential PET-MAD, which also gave the vibrations, and relaxed with its cell in r²SCAN (our DFT code). The gap with vibrations is from one snapshot, so its difference from the gap at rest is noisy. A gap is at Γ. It passes over one filled level for every 20 anions, and up to as many empty ones that are spread over fewer than ten atoms. The optical permittivity is from r²SCAN in VASP.", "check_against_measurements": {"summary": "Barriers for holes were compared with 18 photoemission values from three groups, mostly of simple oxides on GaN. A change of insulator within one group's values was 0.63 eV off, against 1.03 eV for predicting no change, but among the metal oxides alone it was hardly better than predicting no change. Barriers for electrons failed the same check (1.6 eV off, no better than no change), and oxynitrides, the interface's own dipole and the other properties are unchecked.", "properties": {"barrier for holes": {"bar": "missed, with an error in a change of 0.63 eV, where 0.5 was allowed and predicting no change gives 1.03", "least_change_taken_as_resolved": "0.65 eV"}}, "failed": {"barrier for electrons": "an error in a change of 1.63 eV, against a bar of 0.50 and 1.60 for predicting no change"}}, "known_limit": "Against 12 measured cases on GaN and SiC, ten of this method's conduction edges were within about 0.8 eV, as often high as low. MgO's was about 3 eV too low, and that of an oxide of Al and Ti 1.5 eV too high. So a change in the barrier for electrons between insulators was no better than predicting none.", "caveats": ["By our own rule, a cell is partly crystallised if its cations' strongest Bragg peak is over half a perfect crystal's. Glassy ones have 0.15 to 0.4 of it, and some lie between.", "The hybrid's gaps of these glasses can miss those of real films by about 2 eV either way. Silica's is 9.9 eV against a measured 8.9 (Afanas'ev and Stesmans, 2000), and MgO's barriers on GaN are 2.3 eV for holes and 0.1 for electrons, against a measured 1.2 and 2.8 (Supardan and colleagues, 2019)."], "quench_ps": 14.1, "partly_crystallised": false, "density_g_cm3": 3.1, "optical_permittivity_zz": 2.752, "gap_ev": {"r2scan": 4.894, "hse06": 6.033, "dielectric_dependent_pbe0": 7.968, "dielectric_dependent_pbe0_with_vibrations": 7.938}, "cations": {"P": {"anions_around": 4.0, "median_bond_angstrom": 1.533}, "Zr": {"anions_around": 6.0, "median_bond_angstrom": 2.126}}, "largest_force_left_ev_angstrom": 0.046, "structure_from_learned_potential": {"lattice_angstrom": [[11.83, 0.0, 0.0], [0.0, 11.83, 0.0], [0.0, 0.0, 11.83]], "sites_fractional": [["P", 0.829, 0.8137, 0.5009], ["O", 0.1039, 0.3657, 0.9529], ["O", 0.0738, 0.4039, 0.2296], ["P", 0.2888, 0.9619, 0.6929], ["O", 0.5947, 0.4236, 0.7541], ["O", 0.3767, 0.3967, 0.6446], ["O", 0.3769, 0.3529, 0.9209], ["O", 0.6718, 0.2019, 0.6359], ["O", 0.8692, 0.7474, 0.4009], ["O", 0.8843, 0.2401, 0.3285], ["O", 0.8985, 0.7591, 0.178], ["O", 0.6761, 0.2427, 0.3844], ["O", 0.8324, 0.9053, 0.8309], ["O", 0.3302, 0.7574, 0.8533], ["Zr", 0.767, 0.6958, 0.2582], ["P", 0.5615, 0.1704, 0.4079], ["O", 0.3153, 0.0362, 0.5889], ["O", 0.4169, 0.2038, 0.0496], ["P", 0.6418, 0.6504, 0.5063], ["Zr", 0.8771, 0.0755, 0.8568], ["O", 0.8141, 0.9416, 0.4864], ["P", 0.405, 0.3321, 0.0509], ["Zr", 0.9163, 0.3388, 0.1797], ["O", 0.1682, 0.4065, 0.5988], ["O", 0.4284, 0.7512, 0.1142], ["O", 0.2379, 0.4796, 0.7873], ["O", 0.1614, 0.6201, 0.5435], ["Zr", 0.2268, 0.9657, 0.4528], ["O", 0.9348, 0.6156, 0.011], ["O", 0.858, 0.4258, 0.0485], ["O", 0.1653, 0.6109, 0.0329], ["O", 0.2695, 0.8128, 0.4557], ["Zr", 0.3591, 0.1704, 0.8762], ["P", 0.2072, 0.9275, 0.1728], ["O", 0.7277, 0.7381, 0.7757], ["O", 0.5151, 0.7092, 0.7503], ["O", 0.2805, 0.4961, 0.4366], ["O", 0.9019, 0.5, 0.2838], ["Zr", 0.0374, 0.7149, 0.1109], ["P", 0.0609, 0.2454, 0.9649], ["O", 0.4937, 0.2448, 0.4848], ["P", 0.8261, 0.5457, 0.0099], ["Zr", 0.5352, 0.3047, 0.6585], ["Zr", 0.6128, 0.9803, 0.2456], ["O", 0.9459, 0.0214, 0.994], ["O", 0.2433, 0.2691, 0.7523], ["P", 0.6049, 0.0106, 0.9496], ["O", 0.7045, 0.848, 0.265], ["O", 0.6683, 0.5761, 0.6063], ["Zr", 0.7198, 0.052, 0.597], ["Zr", 0.2368, 0.4729, 0.9634], ["P", 0.7171, 0.8603, 0.8007], ["Zr", 0.2802, 0.7404, 0.0159], ["O", 0.0626, 0.4715, 0.428], ["O", 0.0722, 0.9946, 0.496], ["O", 0.6928, 0.6068, 0.3978], ["O", 0.2784, 0.0245, 0.8051], ["O", 0.9711, 0.2226, 0.8743], ["O", 0.0914, 0.9759, 0.1464], ["O", 0.255, 0.9819, 0.2806], ["O", 0.0802, 0.6171, 0.2641], ["O", 0.5091, 0.4017, 0.0871], ["O", 0.7037, 0.7707, 0.5314], ["O", 0.7797, 0.5375, 0.8904], ["O", 0.1613, 0.1596, 0.9567], ["O", 0.1122, 0.8103, 0.9772], ["O", 0.2774, 0.9402, 0.0614], ["Zr", 0.1018, 0.9804, 0.9613], ["O", 0.1816, 0.8958, 0.6649], ["O", 0.4653, 0.1983, 0.7595], ["O", 0.0056, 0.2331, 0.0821], ["O", 0.5797, 0.6194, 0.9346], ["O", 0.7471, 0.2748, 0.1828], ["O", 0.5745, 0.6729, 0.2219], ["O", 0.6332, 0.8842, 0.9046], ["O", 0.6041, 0.0569, 0.4604], ["O", 0.0352, 0.9972, 0.8005], ["O", 0.4822, 0.8644, 0.286], ["O", 0.7383, 0.5918, 0.0989], ["O", 0.5138, 0.1325, 0.2951], ["O", 0.3953, 0.8795, 0.6997], ["O", 0.1985, 0.7954, 0.1837], ["P", 0.0314, 0.5047, 0.2986], ["Zr", 0.5247, 0.5772, 0.0723], ["O", 0.4879, 0.0404, 0.9112], ["O", 0.3824, 0.6753, 0.3078], ["O", 0.3684, 0.5825, 0.0029], ["O", 0.7021, 0.0856, 0.9079], ["P", 0.1697, 0.5002, 0.5031], ["O", 0.608, 0.9967, 0.0787], ["P", 0.2624, 0.385, 0.7014], ["P", 0.766, 0.2062, 0.29], ["Zr", 0.0008, 0.9469, 0.6408], ["P", 0.4653, 0.7458, 0.2409], ["O", 0.8757, 0.0653, 0.6708], ["O", 0.7512, 0.08, 0.2734], ["O", 0.3338, 0.6833, 0.6528], ["O", 0.5153, 0.6757, 0.4968], ["P", 0.3964, 0.749, 0.7419], ["O", 0.2982, 0.3805, 0.1062], ["O", 0.9104, 0.8016, 0.6029], ["Zr", 0.3355, 0.6632, 0.4801], ["Zr", 0.6455, 0.5798, 0.7852], ["O", 0.6649, 0.9332, 0.7047]]}, "structure_after_r2scan": {"lattice_angstrom": [[11.826, 0.293, 0.029], [0.293, 11.874, -0.115], [0.029, -0.115, 11.861]], "sites_fractional": [["P", 0.8287, 0.8088, 0.5003], ["O", 0.1048, 0.3625, 0.95], ["O", 0.0747, 0.4011, 0.2354], ["P", 0.2935, 0.9631, 0.6883], ["O", 0.5987, 0.4289, 0.7551], ["O", 0.3778, 0.4016, 0.6466], ["O", 0.3749, 0.3537, 0.9162], ["O", 0.6763, 0.203, 0.6328], ["O", 0.8704, 0.7377, 0.4015], ["O", 0.8771, 0.2324, 0.3226], ["O", 0.891, 0.7599, 0.1786], ["O", 0.6672, 0.2472, 0.3725], ["O", 0.8396, 0.9042, 0.8304], ["O", 0.3325, 0.7692, 0.854], ["Zr", 0.7654, 0.6908, 0.2586], ["P", 0.5596, 0.175, 0.406], ["O", 0.3153, 0.0316, 0.5817], ["O", 0.4195, 0.207, 0.0441], ["P", 0.646, 0.6499, 0.5094], ["Zr", 0.8734, 0.0783, 0.8622], ["O", 0.8071, 0.935, 0.4811], ["P", 0.4059, 0.3348, 0.0452], ["Zr", 0.9181, 0.3391, 0.1862], ["O", 0.1716, 0.4103, 0.5931], ["O", 0.4181, 0.7396, 0.1174], ["O", 0.2288, 0.4811, 0.7853], ["O", 0.1643, 0.6244, 0.5497], ["Zr", 0.217, 0.9619, 0.4558], ["O", 0.9387, 0.6144, 0.0106], ["O", 0.8723, 0.4249, 0.0497], ["O", 0.1642, 0.6133, 0.0327], ["O", 0.2677, 0.8093, 0.4607], ["Zr", 0.3642, 0.172, 0.8698], ["P", 0.1986, 0.9217, 0.1775], ["O", 0.7368, 0.7367, 0.7762], ["O", 0.5201, 0.7092, 0.7546], ["O", 0.2825, 0.4991, 0.4335], ["O", 0.9013, 0.5048, 0.2866], ["Zr", 0.0324, 0.7184, 0.1104], ["P", 0.061, 0.2456, 0.9649], ["O", 0.4948, 0.2505, 0.4886], ["P", 0.834, 0.5436, 0.0111], ["Zr", 0.5393, 0.3096, 0.6607], ["Zr", 0.6078, 0.9794, 0.2499], ["O", 0.9388, 0.0284, 0.0008], ["O", 0.2462, 0.2715, 0.7444], ["P", 0.6049, 0.0076, 0.9535], ["O", 0.698, 0.8452, 0.2768], ["O", 0.6768, 0.5746, 0.6068], ["Zr", 0.7209, 0.0489, 0.5965], ["Zr", 0.2312, 0.473, 0.9598], ["P", 0.7254, 0.8598, 0.8004], ["Zr", 0.2757, 0.7386, 0.0125], ["O", 0.0642, 0.4838, 0.4288], ["O", 0.0616, 0.987, 0.5049], ["O", 0.693, 0.6054, 0.3977], ["O", 0.2859, 0.0319, 0.7968], ["O", 0.9666, 0.2228, 0.8798], ["O", 0.081, 0.9723, 0.1529], ["O", 0.2449, 0.9751, 0.285], ["O", 0.0766, 0.6159, 0.2586], ["O", 0.5093, 0.4012, 0.0783], ["O", 0.7056, 0.7677, 0.5347], ["O", 0.7874, 0.533, 0.8921], ["O", 0.1606, 0.1549, 0.9535], ["O", 0.1066, 0.8116, 0.9779], ["O", 0.2684, 0.935, 0.0665], ["Zr", 0.0968, 0.9827, 0.9702], ["O", 0.187, 0.8988, 0.6669], ["O", 0.4734, 0.2019, 0.7586], ["O", 0.0124, 0.2356, 0.0852], ["O", 0.5851, 0.6194, 0.9377], ["O", 0.7463, 0.2853, 0.1772], ["O", 0.576, 0.6727, 0.2163], ["O", 0.6414, 0.883, 0.9056], ["O", 0.6115, 0.062, 0.4535], ["O", 0.0351, 0.9967, 0.8091], ["O", 0.4749, 0.8657, 0.2782], ["O", 0.7455, 0.5907, 0.1003], ["O", 0.5037, 0.1343, 0.299], ["O", 0.4004, 0.8769, 0.6944], ["O", 0.1933, 0.7908, 0.185], ["P", 0.0314, 0.5079, 0.2988], ["Zr", 0.5189, 0.5761, 0.0674], ["O", 0.4894, 0.0386, 0.9084], ["O", 0.3891, 0.676, 0.3144], ["O", 0.3662, 0.5816, 0.9876], ["O", 0.6997, 0.0831, 0.9168], ["P", 0.1726, 0.5066, 0.5023], ["O", 0.601, 0.9904, 0.0812], ["P", 0.2618, 0.3875, 0.6982], ["P", 0.7591, 0.2085, 0.2782], ["Zr", 0.0022, 0.9375, 0.6515], ["P", 0.4637, 0.7443, 0.2412], ["O", 0.874, 0.0583, 0.6734], ["O", 0.7415, 0.0852, 0.2531], ["O", 0.3386, 0.6814, 0.6584], ["O", 0.5184, 0.6777, 0.5044], ["P", 0.4003, 0.7509, 0.744], ["O", 0.2992, 0.3881, 0.1025], ["O", 0.9106, 0.8004, 0.6016], ["Zr", 0.3404, 0.6613, 0.485], ["Zr", 0.6543, 0.5811, 0.7866], ["O", 0.6709, 0.9332, 0.7061]]}, "run_times": ["r²SCAN and HSE06 on the channel's crystal in our DFT code (8 atoms): 8 s on 16 vCPUs (Intel Xeon).", "melt, quench and vibrations of the glass with PET-MAD, 6 runs (104 atoms): 822 to 900 s each on 4 vCPUs (Intel Xeon).", "r²SCAN relaxation of the glass in our DFT code, 6 runs (104 atoms): 122 to 902 s each on 16 vCPUs (AMD EPYC, Intel Xeon).", "levels of the glass in our DFT code, once with HSE06 and twice with dielectric-dependent PBE0, 6 runs (104 atoms): 188 to 591 s each on 16 vCPUs (AMD EPYC, Intel Xeon).", "melt and quench of the insulator on the channel with PET-MAD, 10 runs (284 atoms): 735 to 1,590 s each on 16 vCPUs (AMD EPYC, Intel Xeon).", "r²SCAN relaxation of the stack in our DFT code, 10 runs (380 atoms): 234 to 702 s each on 16 vCPUs (AMD EPYC, Intel Xeon)."]}